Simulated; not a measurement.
{"formula": "Ba4Ir2O9", "space_group": "P-3m1", "property": "surface energy and work function", "of": {"face": "(0 1 -1 2)", "termination": "half a plane of O, with Ir at 0.39 Å, 2 O at 0.75 Å and BaO at 0.92 Å beneath it as cut"}, "method": {"name": "r²SCAN on a slab", "program": "dft", "known_error": "In our r²SCAN tests on four faces of Fe and Ni, work functions were 0.25 to 1.0 eV too low, and Fe's mean surface energy matched measurement; other magnets' are untested."}, "notes": ["Those differ slightly, which adds to the error of any difference between the runs, and can by itself fail a check.", "The slab was started in the crystal's magnetic order, and no other was tried at the face.", "The surface stress is rough: in our test on one face of a metal, it went from 0.8 to 1.9 N/m with the mesh and the thickness.", "The moments are sizes, for each element's outermost atoms, however deep those lie. Each is within a sphere whose radius is about 0.4 of its atom's shortest bond, so a change in that bond at the face changes the value by that alone.", "The cut leaves half of one plane on each side, and a face that ends in a whole plane can have very different values.", "The cut breaks 18.5 Ba–O (2.53 to 2.93 Å) and 5.3 Ir–O (2.06 Å) bonds per nm², for the two new faces together.", "The slab is bare and stoichiometric. A learned potential (PET-OMat) chose its cut and starting positions, from which r²SCAN relaxed it, with its middle held. A reconstruction may have been missed, and no other thickness was tried.", "The values leave out spin–orbit coupling.", "The remaining notes are on the crystal's structure and ground state.", "Without a U, r²SCAN can turn an insulating oxide or halide with moments into a metal.", "The magnetic orders were compared without spin–orbit coupling, which is strong on Ir, and can change which is lowest.", "r²SCAN can give a metal moments that are too large, or that the real one lacks, and can choose the wrong order."], "caution": "Some of these results are doubtful; see the notes after them.", "values": {"surface_energy_J_per_m2": 0.5, "work_function_eV": 3.38, "tensile_surface_stress_averaged_over_directions_N_per_m": -0.5, "outer_atoms_move_out_from_slab_middle_A": {"O": -0.42}, "moment_within_spheres_of_topmost_atoms_μB": {"Ir": 0.87}, "their_moment_within_spheres_in_the_crystal_μB": {"Ir": 0.8}}, "structure": {"cell": {"a": 5.855, "c": 8.039}, "sites": [["Ba", "1a", 0, 0, 0], ["Ba", "1b", 0, 0, 0.5], ["Ba", "2d", "1/3", "2/3", 0.2745], ["Ir", "2d", "1/3", "2/3", 0.8539], ["O", "3e", 0.5, 0, 0], ["O", "6i", 0.1791, 0.8209, 0.7198]], "relaxed_in": "r²SCAN", "starting_structure": "a calculated one, made by putting other elements into a structure from the Materials Project or the Crystallography Open Database and relaxing it with the learned potential PET-OMat", "slab": {"atoms": 60, "thickness_A": 12.6, "surface_cell": {"a": 5.85, "b": 12.94, "gamma": 90.0}}}, "ground_state": {"method": "r²SCAN", "program": "dft", "energy_above_hull_meV_per_atom": 24, "magnetic_order": "ferromagnetic", "kind_of_order_is_decided_in_this_method": false}, "notes_on_the_results": {"notes": ["Relaxing moves O atoms by up to 2.1 Å, so the values are of a face that has rearranged, and may no longer end as it was cut.", "The remaining notes are on the crystal's structure and ground state.", "The magnetic order is undecided, since the lowest states are too close to rank with confidence.", "The Ir ions lie on a symmetry axis and, by a rough count from the net moment, may have their d level partly filled, and no run started from a Jahn–Teller distortion that alternates from ion to ion. So r²SCAN could have missed a gap that needs such a distortion, or an order of the orbitals or charges.", "Spin–orbit coupling takes the ground state's density of states at the Fermi level from 0.17 to 0.21 per eV per atom.", "By the formula's charges, its Ir has four 5d electrons, and in an octahedron spin–orbit coupling usually leaves such an ion with no moment (J = 0). So the real crystal may well have no moments on Ir, and no order of them. In our tests K₂OsBr₆ and Ba₂YIrO₆ kept their moments even with the coupling, though both are really non-magnetic (Warzanowski et al., doi:10.1103/PhysRevB.108.125120, 2023; and Hammerath et al., arXiv:1707.06027, 2017)."]}, "run_times": {"this_property": ["The learned potential PET-OMat, first guess at the structure, which DFT may not use (15 atoms): 10 s on 4 vCPUs (AMD EPYC).", "The learned potential PET-OMat, screening and relaxations of candidate slabs, 3 runs (at most 96 atoms): from 1.9 min (1 face) to 9.7 min (12 faces) on 16 vCPUs, summing to 15 min.", "r²SCAN relaxation in a fixed cell, 3 runs (spin-polarised, cell with vacuum): from 2.5 min (60 atoms, 28 k-points, 6 steps) to 4.3 min (45 atoms, 35 k-points, 7 steps) on 16 vCPUs, summing to 11 min.", "r²SCAN single point, 7 runs (spin-polarised): from 20 s (15 atoms, 900 k-points) to 6.4 min (60 atoms, 50 k-points, cell with vacuum) on 16 vCPUs, summing to 20 min.", "r²SCAN relaxation in a fixed cell (30 atoms, 49 k-points, spin-polarised, cell with vacuum, 6 steps): 4.5 min on 16 vCPUs (AMD EPYC).", "r²SCAN single point (30 atoms, 100 k-points, spin-polarised, cell with vacuum): 3.5 min on 16 vCPUs (AMD EPYC).", "Together these used 14 vCPU-hours.", "These runs were for 4 cuts of its faces together."]}}